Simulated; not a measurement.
{"formula": "Rb3PO4", "space_group": "Pnma", "property": "dielectric response", "method": {"name": "r²SCAN perturbation theory, at 0 K", "program": "dft", "known_error": "In our tests against measurements, in r²SCAN, electronic permittivities of main-group and closed-shell compounds were typically 4% too high (65 crystals), and static ones under 20 were 4% off (85, mostly measured at room temperature)."}, "notes": ["The indices and the reflectance, at normal incidence, hold well below the gap and above the vibrations, and the polarisability is by Clausius and Mossotti's relation. A single permittivity is a mean over directions, and the single index and the reflectance follow from the mean electronic permittivity. The principal indices are listed lowest first, and the birefringence is their spread.", "Tensors have x along a and y in the plane of a and b, and a Born tensor is that of the atom at its site's listed position, with a row for each direction of the field. An element's sites are numbered in the structure's order.", "The listed frequencies are harmonic, at Γ and transverse, with each degenerate set given once. Stability away from Γ wasn't calculated.", "The remaining notes are on the crystal's structure and ground state.", "The gap in r²SCAN is typically 20 to 30% too narrow, by our tests."], "structure": {"cell": {"a": 11.674, "b": 8.439, "c": 6.188}, "sites": [["Rb", "4c", 0.0716, 0.25, 0.1369], ["Rb", "8d", 0.1438, 0.0076, 0.6913], ["P", "4c", 0.3856, 0.25, 0.7805], ["O", "4c", 0.2722, 0.25, 0.9119], ["O", "4c", 0.4875, 0.25, 0.9427], ["O", "8d", 0.1084, 0.5988, 0.1385]], "relaxed_in": "r²SCAN", "starting_structure": "a calculated one from the Materials Project"}, "values": {"static_permittivity": 6.68, "electronic_permittivity": 2.42, "ionic_permittivity": 4.26, "refractive_index": 1.56, "principal_refractive_indices": [1.555, 1.555, 1.559], "birefringence": 0.005, "reflectance_below_the_gap": 0.047, "electronic_polarisability_Å3_per_formula_unit": 11.7, "static_permittivity_tensor": [[6.77, 0, 0], [0, 6.86, 0], [0, 0, 6.41]], "electronic_permittivity_tensor": [[2.43, 0, 0], [0, 2.42, 0], [0, 0, 2.42]], "born_charges_e": [{"site": "Rb1", "mean": 1.26, "tensor": [[1.23, 0, -0.13], [0, 1.28, 0], [-0.08, 0, 1.27]]}, {"site": "Rb2", "mean": 1.21, "tensor": [[1.25, 0.01, 0.03], [0.03, 1.2, 0.11], [0.02, 0.13, 1.18]]}, {"site": "P", "mean": 3.03, "tensor": [[3.03, 0, -0.08], [0, 3.07, 0], [-0.04, 0, 3.01]]}, {"site": "O1", "mean": -1.72, "tensor": [[-2.22, 0, 0.49], [0, -1.36, 0], [0.48, 0, -1.56]]}, {"site": "O2", "mean": -1.69, "tensor": [[-1.92, 0, -0.53], [0, -1.34, 0], [-0.5, 0, -1.82]]}, {"site": "O3", "mean": -1.65, "tensor": [[-1.31, -0.01, -0.08], [0, -2.02, -0.54], [-0.07, -0.56, -1.63]]}], "infrared_active_frequencies_cm-1": [54, 68, 69, 79, 81, 88, 93, 98, 99, 106, 108, 121, 130, 142, 142, 146, 155, 156, 159, 177, 400, 401, 413, 547, 548, 550, 555, 562, 907, 908, 978, 988, 998, 1002, 1016], "permittivity_that_each_adds": [0.01, 0.01, 0.01, 0.06, 0.01, 0.26, 0.13, 0.03, 0.36, 0.41, 0.23, 0.01, 0.18, 0.03, 0.4, 0.33, 0.4, 0.62, 0.39, 0.01, 0.0, 0.0, 0.0, 0.02, 0.03, 0.04, 0.01, 0.01, 0.0, 0.0, 0.08, 0.09, 0.09, 0.01, 0.0], "other_optical_frequencies_cm-1": [44, 53, 54, 56, 57, 67, 67, 68, 68, 75, 75, 81, 86, 87, 90, 92, 94, 94, 97, 97, 98, 100, 103, 104, 115, 138, 140, 142, 148, 151, 152, 156, 157, 160, 171, 177, 182, 396, 399, 403, 409, 411, 548, 551, 552, 553, 553, 557, 563, 907, 907, 979, 992, 995, 1005, 1012, 1029, 1031], "highest_polar_longitudinal_frequency_cm-1": 1053}, "ground_state": {"method": "r²SCAN", "program": "dft", "energy_above_hull_meV_per_atom": 0, "magnetic_order": "none"}, "notes_on_the_results": {"notes": ["Of the 4.26 that the ions add to the mean permittivity, 0.62 comes from the vibration at 156 cm⁻¹ (kinetic energy 64% O, 21% Rb and 15% P), 0.41 from that at 106 cm⁻¹ (65% Rb and 28% O) and 0.40 from that at 142 cm⁻¹ (48% O and 43% Rb). The lowest vibration that adds 0.1 or more is at 88 cm⁻¹ (90% Rb), and adds 0.26. The polar vibrations' mean frequency, weighted by what each adds and taken over inverse squares, is 129 cm⁻¹. That leaves out those under 88 cm⁻¹, which together add only 0.10.", "The lowest optical vibration's kinetic energy is 92% Rb, and the highest one's 54% O and 46% P.", "The structure's symmetry forbids piezoelectricity."]}, "run_times": {"this_property": ["r²SCAN DFPT Γ-point phonons, permittivity and Born charges with their ground state (32 atoms, 16 k-points, further k-points of its own for the field's response): 96 s on 16 vCPUs (Intel Xeon)."]}}